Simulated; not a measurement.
{"formula": "C3H8ON2", "space_group": "Fdd2", "property": "Bader charges", "method": {"name": "r²SCAN+rVV10, with Bader's analysis of the density", "program": "our DFT code", "known_error": "In our tests on over 100 crystals, our DFT code's and VASP's mean charges of an element differed by 0.01 e in the median, and by about 0.3 e at most, in perchlorates, where our DFT code's match a calculation with all the electrons."}, "notes": ["Sites are numbered by element in the order of the structure's list, and are given only where an element's atoms differ by 0.05 e or more.", "A Bader charge is not an oxidation state: in a salt it's usually smaller, and in an alloy it also counts how the atoms share the space.", "Our own script averages the atoms' charges, and gives any maximum of the density on a bond between two like atoms of a non-metal or metalloid to those atoms.", "The remaining notes are on the crystal's structure and ground state.", "In a crystal of molecules, the gap in r²SCAN+rVV10 was typically 35 to 45% narrower than by G₀W₀ in our tests."], "values": {"mean_charges_e": {"C": 0.91, "H": 0.15, "O": -1.3, "N": -1.3}, "charges_of_unlike_sites_e": {"C1": 1.98, "C2": 0.37, "H1": 0.04, "H2": 0.04, "H3": 0.49, "H4": 0.02}, "mean_basin_volumes_Å3": {"C": 7.4, "H": 6.1, "O": 18.4, "N": 13.4}}, "structure": {"cell": {"a": 11.107, "b": 18.712, "c": 4.535}, "sites": [["C", "8a", 0, 0, 0], ["C", "16b", 0.0701, 0.1755, 0.2701], ["H", "16b", -0.0005, 0.1639, 0.4302], ["H", "16b", 0.0288, 0.2025, 0.0825], ["H", "16b", 0.0807, 0.4698, 0.8811], ["H", "16b", 0.1083, 0.1248, 0.1943], ["O", "8a", 0, 0, 0.7248], ["N", "16b", 0.0911, 0.4709, 0.6584]], "relaxed_in": "r²SCAN+rVV10", "starting_structure": "a measured one from the Crystallography Open Database"}, "ground_state": {"method": "r²SCAN+rVV10", "program": "our DFT code", "energy_above_hull_meV_per_atom": 96, "magnetic_order": "none"}, "notes_on_the_results": {"notes": ["The remaining notes are on the crystal's structure and ground state.", "Its volume ends 8% smaller than in the measured structure from which it began. The calculation leaves out thermal and zero-point expansion.", "Another structure of this formula, one from the Materials Project in space group P2_1/c, made of separate C₃H₈ON₂ molecules whose atoms are bonded differently, lies 8 meV per atom below the crystal."]}, "run_times": {"this_property": ["Our DFT code, r²SCAN+rVV10 single point with Bader charges (28 atoms, 160 k-points): 12 s on 16 vCPUs (AMD EPYC)."]}}